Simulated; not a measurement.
{"formula": "Ge(BF4)2", "space_group": "C2", "property": "relaxed structure and formation energy", "method": {"name": "r²SCAN+rVV10", "program": "dft", "known_error": "On layered crystals in our tests, it missed measured formation enthalpies by 0.08 eV per atom and volumes by 1.9% on average; but in 131 F-rich crystals, r²SCAN+rVV10, mostly without a U, made every volume smaller than the measured one, by 6% on average. Its competing phases and elements may have used any of our builds. Put on one zero, their energies agreed within 0.13 meV per atom in nine of ten, but about one magnetic run in fifty ended in another state."}, "notes": ["A learned potential took the relaxation's first steps, and DFT finished it. No distortion of lower symmetry was looked for, except any that an order of spins or orbitals brings, so the crystal may be unstable against one.", "The hull is built from a list of measured and predicted phases of these elements, in the same method. Most of those were relaxed by a learned potential and then loosely by DFT, which in a few left the potential's cell as it was.", "A label such as F1 counts that element's sites, in the structure's order.", "Our list of phases has no other structure of this formula, so none was compared.", "The gap of a halide in r²SCAN+rVV10 is typically 25 to 35% too narrow, by our tests."], "values": {"formation_energy_eV_per_atom": -2.81, "energy_above_hull_meV_per_atom": 1, "cohesive_energy_eV_per_atom": 4.97, "band_gap_eV": 6.22, "gap_is_direct": false, "least_direct_gap_eV": 6.29, "density_g_per_cm3": 3.2, "volume_Å3_per_atom": 11.6, "magnetic_order": "none", "dimensions_of_bonding": 2, "is_polar": true, "nearest_neighbours_Å": {"B–F": 1.36, "Ge–F": 2.01}, "neighbours": {"Ge": "4 F (2 at 2.01 and 2 at 2.27 Å, the nearest two 78° apart) [GeF₄, all to one side, with angles of 78, 83, 86 and 165°; 2 more F at 2.68 Å]", "B": "4 F (2 at 1.36, 1 at 1.42 and 1 at 1.50 Å)", "F1": "1 B at 1.50 Å and 1 Ge at 2.01 Å (B–F–Ge 127°)", "F2": "1 B at 1.36 Å", "F3": "1 B at 1.42 Å and 1 Ge at 2.27 Å (B–F–Ge 117°)", "F4": "1 B at 1.36 Å"}, "lowest_mixture_of_other_formulas": [{"formula": "BF3", "space_group": "P2_1/c", "share_of_atoms": 0.545, "formation_energy_eV_per_atom": -3.015, "structure_is_from": "the Materials Project"}, {"formula": "Ge2(BF4)F3", "space_group": "Pnma", "share_of_atoms": 0.455, "formation_energy_eV_per_atom": -2.566, "structure_is_by_analogy": true}], "energy_above_that_mixture_meV_per_atom": 1}, "structure": {"cell": {"a": 9.132, "b": 5.015, "c": 6.019, "beta": 112.21}, "sites": [["Ge", "2a", 0, 0, 0], ["B", "4c", 0.1973, 0.8234, 0.6903], ["F", "4c", 0.1269, 0.3123, 0.1818], ["F", "4c", 0.1367, 0.603, 0.7552], ["F", "4c", 0.1498, 0.0577, 0.7763], ["F", "4c", 0.1666, 0.8443, 0.4509]], "relaxed_in": "r²SCAN+rVV10", "before_relaxation": {"source": "a guess, made by putting other elements into another crystal's structure, and relaxing or resizing it with learned potentials", "space_group": "C2", "cell": {"a": 9.208, "b": 5.131, "c": 6.004, "beta": 112.5}, "sites": [["Ge", "2a", 0, 0, 0], ["B", "4c", 0.1964, 0.8238, 0.6894], ["F", "4c", 0.1291, 0.3076, 0.1789], ["F", "4c", 0.1334, 0.6094, 0.75], ["F", "4c", 0.1504, 0.0535, 0.7774], ["F", "4c", 0.1675, 0.849, 0.4498]]}}, "notes_on_the_results": {"notes": ["Through its 4 F, Ge shares corners with 4 B. Through its 4 F, B shares corners with 2 Ge.", "The strongest bonds, judged by their lengths, form layers, and the shortest contact between those is Ge–F at 2.68 Å.", "The formation energy is relative to diamond Ge, α-rhombohedral B and F₂ molecules.", "The relaxed crystal is itself among the listed phases, one built by analogy with a form of SnB₂F₈.", "No moments survive from a start with parallel spins.", "The band gap is indirect, from a point near k = (1, 0.37, −0.49) to the zone-boundary point k = (1, 0, 0). The least direct gap lies at the zone-boundary point k = (1, 0, 0). Here k is in the reciprocal axes of the conventional cell."]}, "run_times": {"relaxation_and_ground_state": ["The learned potential PET-MAD, first guess at the structure, which DFT may not use (11 atoms): 16 s on 4 vCPUs (Intel Xeon).", "r²SCAN+rVV10 single point (11 atoms, 72 k-points, spin-polarised): 12 s on 4 vCPUs (AMD EPYC).", "r²SCAN+rVV10 relaxation, 2 runs (11 atoms): 9 s (288 k-points, 2 steps) and 10 s (72 k-points, 9 steps) on 16 vCPUs (AMD EPYC).", "r²SCAN+rVV10 single point with band energies (11 atoms, 72 k-points, bands at 115 k-points): 7 s on 16 vCPUs (AMD EPYC).", "r²SCAN+rVV10 single point with band energies, 2 runs (11 atoms, 72 k-points): 9 s (bands at 20 k-points) and 9 s (bands at 15 k-points) on 4 vCPUs (AMD EPYC).", "Together these used 10 vCPU-minutes."]}}